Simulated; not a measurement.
{"material": "amorphous SiO₂/largely crystalline HfO₂ with an oxide layer of 75% Mg and 25% Pr", "family": "dipole layers between amorphous silica and largely crystalline hafnia", "design": {"dopant": "Mg", "codopant": "Pr", "share": 25}, "added_cations_1e14_per_cm2": {"Mg": 5.44, "Pr": 1.81}, "method": "Learned potentials made this structure. NEP89 quenched the two films, and PET-MAD relaxed them, and then, with every mass set to 25 u, melted the middle of the stack at 5000 K, held it at 3200 K for 4.5 ps, cooled it to 1400 K in 9 ps and then to 100 K, and relaxed it. r²SCAN in our DFT code at 500 eV (PAW, Γ point, dipole correction) then relaxed it for up to 12 steps, towards 0.12 eV/Å. Atoms tagged 0 stayed where the potentials put them, and those tagged 2 moved as one body. The undoped stacks' and crystalline oxides' values were calculated beforehand in our DFT code, with the same PAW files. A threshold shift is the vacuum step of a blank, which is the same stack with a layer of HfO₂, less this stack's. The learned potential is poor for open 4f shells, so it melted La in place of Pr, and only the DFT relaxation tells the two apart. There Pr is trivalent, with its 4f electrons held in the core, so their levels are left out of the gap.", "check_against_measurements": "This method missed its check: for six elements, differences between mean shifts were 0.32 V off, where 0.25 was allowed and predicting no change gives 0.44. That supports a large change's direction, and not its size. The other quantities are unchecked. No measured shift was compared for Pr.", "limits": "There is no silicon channel, gate metal or fixed charge, and the layer was put at the interface by hand. The potentials have no explicit long-range electrostatics. PET-MAD's energies favour large dipoles more than r²SCAN's do, so it probably exaggerates differences between layers. The slab's free faces can set its gap. The melt's height is fixed by an assumed volume for each oxide, which the added thickness mostly repeats.", "note": "This is one small glass. Its step scatters from glass to glass by 0.6 to 1.2 V, depending on the layer, so only the mean of many is a prediction. A state's shares are as our DFT code divides it among the atoms, and another division would give other shares.", "caution": "Some of these results are doubtful; see the notes after them.", "zero_of_the_shifts": "The blank only adds HfO₂ to HfO₂, which should shift nothing, yet its vacuum step lies 0.26 ± 0.05 V from that of the stack with no layer, for an unknown cause. So the zero of these shifts is unsure by about that much, and those from the blank were mostly more negative than the measured ones.", "threshold_shift_of_all_cells_V": {"mean": -0.412, "standard_error": 0.072, "cells": 128, "mean_from_the_stack_with_no_layer": -0.147}, "r2SCAN": {"vacuum_step_hafnia_less_silica_eV": -1.492, "slab_gap_eV": 3.609, "highest_filled_state_shares": {"Si": 0.04, "O": 0.94, "Hf": 0.0, "Mg": 0.01, "Pr": 0.0}, "lowest_empty_state_shares": {"Si": 0.0, "O": 0.4, "Hf": 0.59, "Mg": 0.0, "Pr": 0.01}, "threshold_shift_V": -0.036, "largest_force_left_eV_per_angstrom": 0.084, "dopants": {"Mg": {"effective_coordination_number": 4.2, "oxygen_bond_angstrom": 2.018, "share_of_its_oxygens_on_Si": 0.68, "share_of_its_oxygens_on_Hf": 0.52}, "Pr": {"effective_coordination_number": 5.52, "oxygen_bond_angstrom": 2.409, "share_of_its_oxygens_on_Si": 0.4, "share_of_its_oxygens_on_Hf": 0.6}}, "Si_O_Si_bridges": 40, "oxygens_on_one_Si": 16, "O_O_bonds": 0}, "structure_from_the_learned_potentials": {"cell_angstrom": [10.5, 10.5, 28.0], "elements": "Si O O O O O O O O O Si O Si O O Si Si Si O O O O Si O O O O O Si O O Si O O O Si Si O O O O O O O O Si O Si O O Si Si Si O Si Si Si Si O O Si O O Si O O O Si O O Si O O O Hf Hf Hf O O Hf Hf O O O O Hf O O O Hf O O Hf O O O Hf O O Hf Hf Hf O Hf O O O O Hf O Hf O O O Hf Hf O O O O Hf O Hf O Hf O O O O Hf O O O O O O O Hf O O O O Hf Hf O O Mg O Mg O O Mg Mg O Mg Mg Pr O O O Pr", "tags": "10111111100010110000100100100100111111000100100010111111100011001100011121121111111122221112121212122121122122222111212221212212122211211121122211111111111111111", "positions_angstrom": [[5.88, 7.235, 12.701], [1.604, 3.578, 8.414], [8.854, 1.747, 9.426], [2.537, 3.78, 10.867], [6.751, 8.37, 11.846], [8.295, 9.692, 9.543], [7.787, 0.158, 12.062], [6.056, 4.546, 9.729], [5.456, 10.135, 10.453], [5.848, 6.997, 8.776], [1.526, 3.075, 6.881], [8.261, 9.441, 5.149], [9.006, 3.032, 10.319], [1.726, 1.472, 6.815], [0.67, 5.531, 9.875], [9.04, 10.366, 13.061], [8.939, 3.014, 5.796], [4.393, 4.19, 6.823], [9.164, 0.213, 7.272], [5.529, 4.785, 5.764], [4.24, 1.873, 10.036], [5.599, 0.946, 5.978], [9.341, 0.075, 5.655], [0.15, 3.049, 10.712], [7.541, 5.536, 7.334], [2.897, 3.779, 6.217], [2.565, 1.757, 12.432], [0.413, 10.182, 5.393], [8.28, 0.438, 8.593], [0.79, 0.913, 17.329], [4.138, 5.215, 8.055], [7.196, 8.347, 5.782], [3.951, 5.94, 10.524], [5.384, 10.418, 13.077], [0.686, 9.1, 10.273], [0.948, 8.877, 11.89], [1.926, 9.258, 9.212], [6.451, 5.783, 12.289], [1.435, 9.415, 7.633], [3.192, 10.084, 5.745], [8.231, 4.339, 5.092], [8.071, 3.351, 11.617], [5.116, 2.912, 7.518], [6.744, 0.899, 8.308], [8.675, 6.93, 9.294], [7.1, 5.345, 5.774], [7.702, 2.66, 6.819], [7.386, 6.855, 8.278], [2.742, 0.049, 9.697], [7.171, 6.848, 5.094], [1.268, 4.001, 9.904], [5.03, 5.647, 9.312], [3.514, 2.538, 11.366], [8.93, 4.405, 9.454], [4.345, 0.313, 9.487], [9.552, 5.767, 10.053], [6.274, 10.002, 11.863], [1.708, 10.411, 6.377], [7.702, 8.119, 7.311], [9.097, 1.572, 5.004], [2.09, 4.504, 15.499], [1.675, 7.278, 11.962], [4.488, 10.1, 7.974], [6.295, 1.896, 7.116], [2.917, 8.057, 9.767], [9.842, 9.004, 12.341], [5.653, 8.899, 5.799], [4.717, 10.113, 6.365], [10.487, 3.394, 6.306], [1.846, 9.668, 12.891], [3.204, 7.222, 11.147], [4.278, 7.581, 12.358], [4.717, 5.915, 22.996], [1.138, 5.844, 19.211], [5.55, 4.37, 15.478], [6.156, 9.418, 21.469], [0.2, 9.312, 17.428], [6.254, 4.207, 17.227], [9.284, 6.303, 11.552], [7.53, 0.657, 18.773], [2.759, 7.33, 19.003], [3.729, 0.321, 15.244], [6.336, 2.417, 19.398], [6.57, 5.858, 19.366], [2.275, 5.917, 22.945], [0.905, 2.417, 21.464], [9.968, 9.417, 22.996], [5.041, 0.668, 21.178], [6.941, 7.647, 16.843], [4.622, 1.275, 16.852], [7.159, 4.217, 14.394], [10.29, 7.667, 21.181], [6.22, 7.663, 18.593], [5.042, 7.666, 21.183], [3.602, 5.114, 15.491], [10.291, 4.168, 21.18], [8.033, 7.944, 15.24], [2.275, 2.417, 22.937], [10.254, 4.39, 13.166], [8.822, 4.166, 22.573], [6.159, 2.417, 21.474], [7.482, 4.002, 18.773], [9.968, 5.916, 22.996], [0.205, 6.004, 17.235], [1.26, 9.416, 19.24], [5.041, 4.166, 21.182], [2.317, 0.665, 20.982], [1.561, 4.197, 17.099], [0.906, 5.918, 21.47], [2.275, 9.421, 22.943], [3.569, 4.164, 22.57], [7.526, 2.42, 22.952], [7.569, 4.162, 20.989], [6.355, 9.47, 19.396], [2.612, 4.087, 18.928], [8.387, 4.955, 13.065], [7.569, 0.672, 20.989], [4.36, 7.883, 17.928], [7.568, 7.667, 20.988], [4.716, 9.416, 22.993], [3.569, 0.665, 22.568], [8.661, 2.309, 18.46], [6.156, 5.916, 21.472], [6.378, 0.622, 17.158], [3.57, 7.665, 22.571], [7.526, 9.42, 22.943], [3.751, 5.637, 19.045], [2.319, 4.168, 20.983], [9.629, 7.621, 16.699], [8.82, 7.666, 22.572], [9.97, 2.415, 22.993], [10.29, 0.666, 21.178], [8.977, 6.599, 14.158], [3.463, 10.312, 17.72], [4.717, 2.414, 22.996], [3.527, 2.394, 18.25], [8.971, 9.96, 18.075], [2.167, 0.788, 18.826], [7.526, 5.918, 22.945], [1.783, 3.197, 14.64], [9.323, 4.715, 17.81], [2.318, 7.666, 20.987], [0.906, 9.417, 21.468], [8.822, 0.666, 22.572], [1.144, 2.57, 19.37], [4.895, 2.571, 15.296], [8.581, 8.359, 10.809], [8.566, 9.716, 14.482], [6.145, 3.95, 11.466], [1.68, 7.552, 17.381], [10.048, 1.113, 13.18], [10.377, 2.785, 17.849], [0.756, 2.828, 12.663], [6.17, 7.473, 14.288], [4.474, 1.467, 13.672], [0.361, 6.227, 13.428], [1.445, 0.761, 14.628], [4.749, 2.992, 12.317], [1.055, 5.78, 15.273], [1.247, 9.313, 15.682], [3.437, 8.576, 15.78]]}, "structure_after_r2SCAN": {"cell_angstrom": [10.5, 10.5, 28.0], "elements": "Si O O O O O O O O O Si O Si O O Si Si Si O O O O Si O O O O O Si O O Si O O O Si Si O O O O O O O O Si O Si O O Si Si Si O Si Si Si Si O O Si O O Si O O O Si O O Si O O O Hf Hf Hf O O Hf Hf O O O O Hf O O O Hf O O Hf O O O Hf O O Hf Hf Hf O Hf O O O O Hf O Hf O O O Hf Hf O O O O Hf O Hf O Hf O O O O Hf O O O O O O O Hf O O O O Hf Hf O O Mg O Mg O O Mg Mg O Mg Mg Pr O O O Pr", "tags": "10111111100010110000100100100100111111000100100010111111100011001100011121121111111122221112121212122121122122222111212221212212122211211121122211111111111111111", "positions_angstrom": [[5.932, 7.245, 12.704], [1.604, 3.578, 8.414], [8.885, 1.737, 9.399], [2.57, 3.762, 10.864], [6.801, 8.326, 11.785], [8.282, 9.689, 9.542], [7.884, 0.103, 12.039], [6.089, 4.554, 9.719], [5.487, 10.113, 10.42], [5.848, 6.997, 8.776], [1.526, 3.075, 6.881], [8.261, 9.441, 5.149], [9.05, 3.021, 10.285], [1.726, 1.472, 6.815], [0.706, 5.524, 9.874], [9.117, 10.31, 13.059], [8.939, 3.014, 5.796], [4.393, 4.19, 6.823], [9.164, 0.213, 7.272], [5.529, 4.785, 5.764], [4.268, 1.86, 10.0], [5.599, 0.946, 5.978], [9.341, 0.075, 5.655], [0.184, 3.017, 10.689], [7.541, 5.536, 7.334], [2.897, 3.779, 6.217], [2.638, 1.685, 12.377], [0.413, 10.182, 5.393], [8.28, 0.438, 8.593], [1.0, 0.662, 17.151], [4.138, 5.215, 8.055], [7.196, 8.347, 5.782], [3.983, 5.929, 10.53], [5.494, 10.37, 13.022], [0.689, 9.018, 10.219], [0.997, 8.819, 11.828], [1.951, 9.237, 9.196], [6.487, 5.772, 12.345], [1.435, 9.415, 7.633], [3.192, 10.084, 5.745], [8.231, 4.339, 5.092], [8.106, 3.344, 11.57], [5.116, 2.912, 7.518], [6.744, 0.899, 8.308], [8.712, 6.917, 9.247], [7.1, 5.345, 5.774], [7.702, 2.66, 6.819], [7.386, 6.855, 8.278], [2.745, 0.035, 9.695], [7.171, 6.848, 5.094], [1.295, 3.991, 9.91], [5.046, 5.64, 9.305], [3.556, 2.518, 11.337], [8.982, 4.386, 9.409], [4.354, 0.296, 9.485], [9.584, 5.753, 10.009], [6.364, 9.966, 11.793], [1.708, 10.411, 6.377], [7.702, 8.119, 7.311], [9.097, 1.572, 5.004], [2.208, 4.331, 15.374], [1.717, 7.226, 11.938], [4.488, 10.1, 7.974], [6.295, 1.896, 7.116], [2.963, 8.056, 9.769], [9.917, 8.953, 12.329], [5.653, 8.899, 5.799], [4.717, 10.113, 6.365], [10.487, 3.394, 6.306], [1.967, 9.638, 12.719], [3.254, 7.217, 11.148], [4.32, 7.564, 12.375], [4.918, 5.62, 22.849], [1.306, 5.588, 19.083], [5.674, 4.201, 15.393], [6.357, 9.123, 21.322], [0.394, 9.059, 17.244], [6.388, 3.945, 17.123], [9.297, 6.292, 11.5], [7.702, 0.362, 18.598], [2.904, 7.075, 18.842], [3.84, 0.191, 15.138], [6.498, 2.114, 19.237], [6.74, 5.55, 19.248], [2.476, 5.622, 22.798], [1.106, 2.122, 21.317], [10.169, 9.122, 22.849], [5.242, 0.373, 21.031], [7.109, 7.264, 16.784], [4.814, 1.074, 16.734], [7.286, 4.094, 14.328], [10.491, 7.372, 21.034], [6.349, 7.351, 18.504], [5.243, 7.371, 21.035], [3.718, 4.941, 15.329], [10.492, 3.873, 21.033], [8.138, 7.864, 15.228], [2.476, 2.122, 22.79], [10.33, 4.361, 13.075], [9.022, 3.87, 22.426], [6.36, 2.122, 21.327], [7.652, 3.712, 18.636], [10.169, 5.621, 22.848], [0.335, 5.762, 17.129], [1.446, 9.148, 19.079], [5.242, 3.871, 21.034], [2.518, 0.37, 20.835], [1.733, 3.992, 16.971], [1.107, 5.623, 21.323], [2.476, 9.126, 22.795], [3.77, 3.87, 22.423], [7.727, 2.125, 22.805], [7.77, 3.867, 20.842], [6.552, 9.176, 19.251], [2.775, 3.833, 18.785], [8.464, 4.912, 13.01], [7.77, 0.377, 20.842], [4.514, 7.62, 17.778], [7.769, 7.372, 20.841], [4.917, 9.121, 22.846], [3.77, 0.37, 22.42], [8.833, 2.021, 18.33], [6.356, 5.621, 21.324], [6.546, 0.317, 16.978], [3.771, 7.37, 22.424], [7.727, 9.125, 22.795], [3.912, 5.382, 18.9], [2.52, 3.873, 20.836], [9.782, 7.392, 16.598], [9.021, 7.371, 22.425], [10.17, 2.12, 22.846], [10.491, 0.371, 21.031], [9.033, 6.566, 14.094], [3.677, 10.071, 17.589], [4.918, 2.119, 22.849], [3.695, 2.148, 18.129], [9.144, 9.716, 17.845], [2.35, 0.53, 18.673], [7.727, 5.623, 22.797], [1.847, 3.028, 14.532], [9.479, 4.443, 17.686], [2.519, 7.371, 20.84], [1.107, 9.122, 21.321], [9.022, 0.371, 22.425], [1.314, 2.296, 19.221], [5.056, 2.401, 15.21], [8.654, 8.337, 10.777], [8.666, 9.65, 14.477], [6.18, 3.964, 11.462], [1.836, 7.306, 17.223], [10.136, 1.047, 13.185], [10.538, 2.501, 17.694], [0.812, 2.751, 12.66], [6.206, 7.549, 14.285], [4.555, 1.392, 13.576], [0.441, 6.186, 13.392], [1.596, 0.588, 14.51], [4.791, 2.975, 12.285], [1.158, 5.59, 15.172], [1.395, 9.053, 15.483], [3.638, 8.422, 15.683]]}, "notes_on_the_results": {"known_limit": "Where our DFT code holds a lanthanide's 4f shell in the core, it uses pslibrary's PAW files with an added f projector. That projector was set by agreement with VASP, so a repeat in VASP isn't wholly independent. "}, "run_times": ["melt and quench of 2 cells with the learned potential PET-MAD, 64 runs (161 atoms): 2,188 to 4,863 s each on 4 vCPUs (AMD EPYC, Intel Xeon).", "r²SCAN relaxation in our DFT code, 128 runs (161 atoms): 121 to 919 s each on 16 vCPUs (AMD EPYC, Intel Xeon).", "HSE06 single point in our DFT code, 4 runs (161 atoms): 596 to 662 s each on 16 vCPUs (AMD EPYC)."]}